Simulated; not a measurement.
{"formula": "CdIn2O4", "space_group": "Fd-3m", "property": "lattice thermal conductivity", "of": {"temperature_K": 600}, "method": {"name": "the phonons' Boltzmann equation with three-phonon, four-phonon and isotope scattering, and wave-like tunnelling between branches, on forces from r²SCAN", "program": "The DFT code, phono3py 4.13 and FourPhonon 1.3, with our own scripts for the force constants", "known_error": "In our test of r²SCAN near 300 K on 44 crystals that are bonded in three dimensions, it lay typically 13% above single crystals' measured values and 50% above polycrystals', and one in ten was off by a factor of 2."}, "notes": ["The conductivity is a mean over directions, for the perfect lattice as it is at 0 K, whether or not that survives to this temperature.", "The force constants were fitted to the forces in 44 randomly displaced supercells, with Born charges found by perturbation theory with r²SCAN.", "The strongest bonds set the cubic forces' share, which says little of a loosely held atom.", "The carriers' medians are weighted by the heat that each mode carries, and that of the free path needn't be the product of the other two. These medians follow whichever modes still carry the heat, so more scattering can raise them.", "Branches are counted from the lowest at each wavevector.", "The phonons' mesh has 729 wavevectors, and a listed mode's share of the heat is that of all its equivalent wavevectors together. The modes nearest Γ also stand for the longer waves that the mesh misses, so their shares, and those of the lowest frequencies, depend on the mesh.", "Tunnelling between branches is in the conductivity, and is left out of the shares of the heat and of the medians.", "Wavevectors q are in the reciprocal axes of the conventional cell.", "The remaining notes are on the crystal's structure and ground state.", "The gap of an oxide of Zn, Cd, In or tetravalent Sn in r²SCAN is often half the real one."], "structure": {"origin_choice": 2, "cell": {"a": 9.201}, "sites": [["Cd", "8a", 0.125, 0.125, 0.125], ["In", "16d", 0.5, 0.5, 0.5], ["O", "32e", 0.2631, 0.2631, 0.2631]], "relaxed_in": "r²SCAN", "starting_structure": "a measured one from the Crystallography Open Database"}, "values": {"conductivity_W_per_m_K": 7.5, "isotopically_pure_conductivity_W_per_m_K": 7.6, "conductivity_in_100_nm_grains_W_per_m_K": 4.2, "frequency_below_which_heat_is_carried_in_100_nm_grains_cm-1": {"50%": 63, "90%": 178}, "percent_of_heat_by_the_lowest_three_branches_in_100_nm_grains": 67, "lattice_thermal_diffusivity_mm2_per_s": 2.7, "isochoric_heat_capacity_MJ_per_m3_K": 2.81, "heat_carriers": {"median_free_path_nm": 75, "median_speed_km_per_s": 2.5, "median_lifetime_ps": 22, "percent_of_heat_capacity_that_carries_half_the_heat": 0.46}, "frequency_below_which_heat_is_carried_cm-1": {"50%": 43, "90%": 141}, "percent_of_heat_by_frequency_cm-1": {"0 to 20": 11, "20 to 40": 23, "40 to 60": 29, "60 to 80": 18, "80 to 100": 3, "100 to 120": 3, "120 to 140": 3, "140 to 160": 3, "160 to 180": 2, "180 to 200": 1, "over 200": 4}, "percent_of_heat_by_branch": {"1": 27, "2": 31, "3": 24, "4": 1, "5": 2, "6": 1, "7 to 42": 15}, "modes_that_carry_the_most_heat": [{"branch": 3, "at": "q = (1/9, 1/9, 1/9)", "equivalent_wavevectors": 8, "frequency_cm-1": 40, "speed_km_per_s": 5.6, "lifetime_ps": 54, "percent_of_heat": 10.3}, {"branch": 2, "at": "q = (1/9, 1/9, 1/9)", "equivalent_wavevectors": 8, "frequency_cm-1": 17, "speed_km_per_s": 2.4, "lifetime_ps": 160, "percent_of_heat": 5.4}, {"branch": 1, "at": "q = (1/9, 1/9, 1/9)", "equivalent_wavevectors": 8, "frequency_cm-1": 17, "speed_km_per_s": 2.4, "lifetime_ps": 160, "percent_of_heat": 5.4}, {"branch": 3, "at": "q = (2/9, 0, 0)", "equivalent_wavevectors": 6, "frequency_cm-1": 42, "speed_km_per_s": 5.1, "lifetime_ps": 42, "percent_of_heat": 4.7}, {"branch": 1, "at": "q = (2/9, 0, 0)", "equivalent_wavevectors": 6, "frequency_cm-1": 24, "speed_km_per_s": 2.9, "lifetime_ps": 120, "percent_of_heat": 4.0}, {"branch": 2, "at": "q = (2/9, 0, 0)", "equivalent_wavevectors": 6, "frequency_cm-1": 24, "speed_km_per_s": 2.9, "lifetime_ps": 120, "percent_of_heat": 4.0}, {"branch": 1, "at": "q = (1/3, 1/9, 1/9)", "equivalent_wavevectors": 24, "frequency_cm-1": 35, "speed_km_per_s": 2.8, "lifetime_ps": 38, "percent_of_heat": 3.9}, {"branch": 3, "at": "q = (1/3, 1/9, 1/9)", "equivalent_wavevectors": 24, "frequency_cm-1": 71, "speed_km_per_s": 4.8, "lifetime_ps": 13, "percent_of_heat": 3.8}], "heat_capacity_weighted_anharmonic_linewidth_percent_of_frequency": 3.3, "cubic_forces_at_classical_thermal_displacements_percent_of_harmonic": 25, "four_phonon_percent_of_heat_carrying_phonons_scattering": 10, "tunnelling_percent_of_conductivity": 7}, "ground_state": {"method": "r²SCAN", "program": "dft", "energy_above_hull_meV_per_atom": 0, "magnetic_order": "none"}, "notes_on_the_results": {"notes": ["The conductivity would be 10% higher without four-phonon scattering, and unchanged in the relaxation-time approximation.", "Our own correction for the longest sound waves, which phono3py's mesh samples poorly, gives 15% of the conductivity.", "The grains' walls are taken to scatter every phonon. The conductivity in grains includes 0.47 W/(m K) of tunnelling, which was calculated again with the walls' scattering added to the modes' widths.", "Tunnelling isn't calculated again for the mean values without four-phonon scattering and with one isotope of each element, but is held at 0.52 W/(m K).", "By the fitted force constants, the lowest optical mode at Γ is 86 cm⁻¹, with 92% of its kinetic energy on In; and the lowest mode of the waves that double the cell, at L, is 58 cm⁻¹, moving the atoms mostly across the wavevector, with 63% of its kinetic energy on In, 23% on Cd and 14% on O. A mode can be low because its atoms are heavy, so these shares needn't show which atom is held most loosely.", "A separate calculation of its harmonic spectrum, by frozen waves, found no imaginary mode at its own wavevectors."]}, "run_times": {"this_property": ["Drawing of randomly displaced supercells: 1 s on 4 vCPUs (AMD EPYC).", "r²SCAN single point, 24 runs: from 15 s (42 atoms, 12 k-points) to 1.9 min (70 atoms, 12 k-points) on 4 vCPUs, summing to 19 min.", "r²SCAN single point, 24 runs: from 6 s (42 atoms, 12 k-points) to 24 s (70 atoms, 9 k-points) on 16 vCPUs, summing to 6.1 min.", "r²SCAN DFPT permittivity and Born charges with their ground state (14 atoms, 4×4×4 k-mesh, further k-points of its own for the field's response): 53 s on 4 vCPUs (Intel Xeon Platinum 8259CL).", "phono3py and FourPhonon, phonon Boltzmann transport with three-phonon scattering and randomly sampled four-phonon processes, after a fit of force constants to given forces (14 atoms, 729 three-phonon q-points): 80 s on 16 vCPUs (AMD EPYC).", "Together these used 3.3 vCPU-hours."]}}